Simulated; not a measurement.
{"formula": "La8Zn2Al", "space_group": "C2/m", "property": "plasma frequency and Fermi velocity", "method": {"name": "r²SCAN", "program": "The DFT code and BoltzTraP2 26.3.1", "known_error": "In our tests on 28 metals, its plasma frequencies missed the measured ones by 13% in the median and were mostly too high, most of all in the magnets Fe and FeSn, at 1.7 and 2.6 times the measured."}, "notes": ["BoltzTraP2 interpolated the bands from 1241 irreducible k-points. The sums over the Fermi surface are at 300 K, without spin–orbit coupling. The plasma frequency is Drude's, unscreened. All electrons are taken to have one mean free path λ, which isn't calculated. Correlations that make electrons heavier are left out."], "values": {"plasma_frequency_eV": 2.26, "rms_fermi_velocity_1e5_m_per_s": 2.57, "resistivity_times_mean_free_path_1e-16_ohm_m2": 26.9, "lowest_plasma_frequency_eV": 1.97, "highest_plasma_frequency_eV": 2.49, "resistivity_times_mean_free_path_along_best_axis_1e-16_ohm_m2": 22.3, "resistivity_times_mean_free_path_along_worst_axis_1e-16_ohm_m2": 34.6}, "structure": {"cell": {"a": 16.857, "b": 5.423, "c": 8.895, "beta": 121.22}, "sites": [["La", "4i", 0.1, 0, 0.4427], ["La", "4i", 0.1818, 0, 0.9685], ["La", "4i", 0.3598, 0, 0.7995], ["La", "4i", 0.4269, 0, 0.279], ["Zn", "4i", 0.2754, 0, 0.3864], ["Al", "2a", 0, 0, 0]], "relaxed_in": "r²SCAN", "starting_structure": "a calculated one from the Alexandria database"}, "ground_state": {"method": "r²SCAN", "program": "dft", "energy_above_hull_meV_per_atom": 44, "magnetic_order": "none"}, "notes_on_the_results": {"notes": ["The plasma frequency is 2.49 eV at 23° from the normal to the ab plane, 2.30 along b and 1.97 at 3° from [10−1], with a root mean square of 2.26. On their own k-mesh, these sums have 0.94 states per eV and atom at the Fermi level.", "The resistivity times λ is 22.3 × 10⁻¹⁶ Ω m² at 19° from the normal to the ab plane, 26.4 along b and 34.6 at 19° from a, with a harmonic mean of 26.9."]}, "run_times": {"this_property": ["r²SCAN single point with band energies, 7 runs (11 atoms, 120 k-points): from 11 s (bands at 72 k-points) to 73 s (bands at 1,241 k-points) on 16 vCPUs, summing to 4.3 min.", "BoltzTraP2, band interpolation and Boltzmann transport, 4 runs (11 atoms, 8 bands): from 3 s (72 irreducible k-points) to 6 s (1,241 irreducible k-points) on 4 vCPUs (Intel Xeon), summing to 16 s.", "Together these used 70 vCPU-minutes."]}}